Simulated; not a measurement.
{"formula": "SrTiGe2O7", "space_group": "C2", "property": "Seebeck coefficient against doping and temperature", "of": {"carriers": "electrons"}, "method": {"name": "Boltzmann equation at a constant relaxation time, on r²SCAN's bands with spin–orbit coupling", "program": "The DFT code and BoltzTraP2 26.3.1", "known_error": "In our only tests with gaps over 1 eV in r²SCAN, on three oxides and TiCoSb, whose gaps reach 2.2 eV, it fell short of all 14 measured coefficients, typically by a third."}, "notes": ["BoltzTraP2 interpolated the bands from 134 k-points that symmetry leaves distinct, and misses further points near the edges by about 1 meV.", "Each mass is that of one parabolic band with as many electrons and the same conductivity or Seebeck coefficient.", "The values without an axis are for grains of all orientations side by side. In so low a symmetry the axes are the conductivity's principal ones, which are found anew at each doping and temperature.", "While one sign of carrier conducts, the coefficient depends on how the relaxation time changes with energy, and not on its length. The second set of values has scattering in proportion to the density of states, which in doped crystals missed measurements by more, nearly always falling short, and sometimes had the wrong sign.", "Doping only moves the Fermi level in the static crystal's bands, which is crude at 10²¹ per cm³. Phonon drag and polarons are left out, and whether the crystal can be so doped or so heated isn't calculated.", "The remaining notes are on the crystal's structure and ground state.", "In a wide-gap oxide of Ti, V, Nb, Ta, Mo or W, the gap in r²SCAN is typically 0 to 15% below the measured edge of absorption, by our tests."], "caution": "Some of these results are doubtful; see the notes after them.", "values": {"net_doping_per_cm3": [1e+18, 1e+19, 1e+20, 1e+21], "seebeck_coefficient_microvolt_per_K": {"300 K": [-760, -562, -364, -170], "600 K": [-801, -603, -404, -202], "900 K": [-821, -623, -424, -222]}, "seebeck_coefficient_with_scattering_by_density_of_states_microvolt_per_K": {"300 K": [-682, -484, -288, -106], "600 K": [-764, -566, -367, -169], "900 K": [-797, -599, -400, -200]}, "seebeck_coefficient_by_axis_microvolt_per_K": {"best conducting": {"300 K": [-767, -569, -371, -177], "600 K": [-805, -607, -408, -206], "900 K": [-822, -624, -425, -223]}, "second": {"300 K": [-751, -553, -355, -159], "600 K": [-792, -594, -395, -192], "900 K": [-811, -613, -414, -212]}, "third": {"300 K": [-748, -550, -352, -160], "600 K": [-804, -605, -407, -207], "900 K": [-844, -646, -447, -250]}}, "conductivity_over_relaxation_time_1e18_per_ohm_m_s": {"300 K": [0.0037, 0.036, 0.36, 3.1], "600 K": [0.0018, 0.018, 0.18, 1.6], "900 K": [0.0011, 0.011, 0.11, 1.0]}, "conductivity_over_relaxation_time_by_axis_1e18_per_ohm_m_s": {"best conducting": {"300 K": [0.0065, 0.065, 0.64, 5.6], "600 K": [0.0033, 0.033, 0.33, 3.0], "900 K": [0.0022, 0.022, 0.21, 2.0]}, "second": {"300 K": [0.0034, 0.034, 0.33, 2.8], "600 K": [0.0015, 0.015, 0.15, 1.3], "900 K": [0.00094, 0.0094, 0.093, 0.85]}, "third": {"300 K": [0.001, 0.01, 0.1, 0.83], "600 K": [0.00048, 0.0048, 0.047, 0.43], "900 K": [0.00033, 0.0033, 0.032, 0.3]}}, "fermi_level_above_the_conduction_band_bottom_eV": {"300 K": [-0.17, -0.11, -0.05, 0.01], "600 K": [-0.41, -0.29, -0.17, -0.04], "900 K": [-0.65, -0.48, -0.3, -0.11]}, "conductivity_mass_in_electron_masses": {"300 K": [7.7, 7.7, 7.9, 9.1], "600 K": [16, 16, 16, 18], "900 K": [25, 25, 25, 27]}, "seebeck_mass_in_electron_masses": {"300 K": [7.9, 7.9, 7.9, 7.3], "600 K": [5.4, 5.4, 5.4, 4.9], "900 K": [4.2, 4.2, 4.2, 3.9]}, "highest_power_factor_over_relaxation_time_1e10_W_per_m_K2_s": {"300 K": 9.1, "600 K": 6.5, "900 K": 5.2}, "doping_at_that_power_factor_per_cm3": {"300 K": 8e+20, "600 K": 1e+21, "900 K": 1e+21}, "seebeck_coefficient_at_that_power_factor_microvolt_per_K": {"300 K": -189, "600 K": -202, "900 K": -222}, "gap_of_these_bands_eV": 3.47}, "structure": {"cell": {"a": 7.033, "b": 8.495, "c": 4.776, "beta": 98.83}, "sites": [["Sr", "2a", 0, 0, 0], ["Ti", "2a", 0, 0.5842, 0], ["Ge", "4c", 0.2214, 0.2637, 0.4328], ["O", "2b", 0, 0.1758, 0.5], ["O", "4c", 0.1222, 0.7705, 0.2539], ["O", "4c", 0.166, 0.4348, 0.2293], ["O", "4c", 0.2027, 0.6168, 0.7837]], "relaxed_in": "r²SCAN", "starting_structure": "a calculated one from the Alexandria database"}, "ground_state": {"method": "r²SCAN", "program": "dft", "energy_above_hull_meV_per_atom": 56, "magnetic_order": "none"}, "notes_on_the_results": {"notes": ["The electrons are so heavy that they may hop rather than move in bands, which the calculation assumes.", "The bands have a gap of 3.47 eV, against a gap of 3.48 eV without spin–orbit coupling.", "Within 0.3 eV of their bottom, the conduction bands have minima at a point near k = (0.46, 0.01, −0.5) (2 valleys, in one spin–orbit branch), at Γ (one valley, 0.02 eV higher), at a point near k = (0.46, 0.01, −0.51) (2 valleys, in one spin–orbit branch, 0.02 eV higher) and at the zone-boundary point k = (0, 1, 0) (one valley, 0.03 eV higher). Here k is in the reciprocal axes of the conventional cell. Valleys with a barrier of under 15 meV between them count as one. Where the coupling parts the spins, a valley that is named for a point may lie beside it.", "The highest power factor is sought among the dopings of 10¹⁷ to 10²¹ per cm³ that give the coefficient the carriers' own sign, and leave the Fermi level within 0.5 eV of the gap. At 600 and 900 K it is still rising at one of those limits."]}, "run_times": {"this_property": ["r²SCAN+SOC single point with band energies, 2 runs (11 atoms, 75 k-points): 18 s (bands at 81 k-points) and 26 s (bands at 89 k-points) on 16 vCPUs.", "BoltzTraP2, band interpolation and Boltzmann transport (11 atoms, 20 bands, 134 irreducible k-points): 7 s on 4 vCPUs (AMD EPYC).", "BoltzTraP2, band interpolation and search for valleys (11 atoms, 20 bands, 134 irreducible k-points): 2 s on 4 vCPUs (AMD EPYC).", "Together these used 12 vCPU-minutes."]}}